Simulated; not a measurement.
{"formula": "Ni2S3", "space_group": "R-3", "property": "magnetic ordering temperature, exchange couplings and magnons", "method": {"name": "r²SCAN linear response, with a classical Monte Carlo", "program": "The DFT code and UppASD 6.0.2"}, "notes": ["The spins are turned slightly, with all the electrons free to relax, and the energy is mapped on E = −Σ J e·e over pairs of unit vectors, so a positive J favours parallel spins.", "The Curie–Weiss temperature is much rougher than an ordering temperature, and can have the wrong sign where couplings compete.", "A coupling's neighbours are the number of such pairs that an atom of its first site has, on average.", "An element's sites are numbered as they come in the structure.", "The remaining notes are on the crystal's structure and ground state.", "Without a U, r²SCAN can turn an insulating sulfide or selenide with moments into a metal, as r²SCAN did GaV₄S₈ in our tests, though most such metals had no gap in HSE06 either.", "r²SCAN can give a metal moments that are too large, or that the real one lacks, and can choose the wrong order."], "values": {"curie_temperature_K": 236, "mean_field_temperature_K": 342, "curie_weiss_temperature_K": -354, "model_keeps_the_order": true, "magnon_bandwidth_meV": 196, "mean_spins_with_what_they_induce_μB": {"Ni1": 1.19, "Ni2": 1.28}, "chief_couplings": [{"pair": "Ni1–Ni2", "distance_Å": 4.29, "neighbours": 6, "spins": "opposed", "J_meV": -15.8}, {"pair": "Ni1–Ni1", "distance_Å": 5.83, "neighbours": 6, "spins": "parallel", "J_meV": -1.6}, {"pair": "Ni1–Ni1", "distance_Å": 6.3, "neighbours": 6, "spins": "parallel", "J_meV": -2.4}, {"pair": "Ni2–Ni2", "distance_Å": 5.83, "neighbours": 6, "spins": "parallel", "J_meV": -1.5}, {"pair": "Ni2–Ni2", "distance_Å": 6.3, "neighbours": 6, "spins": "parallel", "J_meV": 3.3}]}, "structure": {"cell": {"a": 5.828, "c": 15.991}, "sites": [["Ni", "3a", 0, 0, 0], ["Ni", "3b", 0, 0, 0.5], ["Ni", "6c", 0, 0, 0.1741], ["S", "18f", 0.0007, 0.3191, 0.091]], "relaxed_in": "r²SCAN", "starting_structure": "a calculated one from the Alexandria database"}, "ground_state": {"method": "r²SCAN", "program": "dft", "energy_above_hull_meV_per_atom": 90, "magnetic_order": "ferrimagnetic"}, "notes_on_the_results": {"notes": ["In this calculation it is a metal. The moment on Ni3 (0.10 μB) counts as induced, and not as a spin. Induced moments are by Hirshfeld's partitioning.", "All of one atom's couplings add up to: Ni1 +73.8, Ni2 +101 meV. In such a sum each counts as positive where it favours this order. The model fades them out between 12 and 24 Å, and each sum is of the faded ones, though the chief couplings are given whole. In the model, parallel spins lie 90 meV per spin above this order, with the structure held.", "In the model this order is stable against every small turn, so no spiral, canting or other order lies lower.", "Pairs with the small moments of Ni1 carry 84% of the couplings. Such moments change their size as they turn, which the model leaves out, so the temperatures are rough. In a ferrimagnet the Curie–Weiss temperature describes only the susceptibility far above the transition, and says little about the transition itself.", "The magnons are from linear spin-wave theory without anisotropy, and the long waves' energy doesn't go as the square of their wavevector, so no stiffness is given for them. The higher magnons would be broadened by the electrons' spin flips.", "The response is on a k-mesh of 729 points, with a smearing of 0.1 eV.", "A metal's distant couplings converge slowly. In our test on 142 metals of up to 16 atoms, by the force theorem, a k-mesh 1.5 times as fine, with the couplings faded out by 36 Å, changed the mean-field temperature by a median 1%. It changed those stiffnesses and magnon speeds that we would give as values by a median 3%, and one in ten by over 14%, and it reversed the order's stability against small turns in 9 of the metals."]}, "run_times": {"this_property": ["r²SCAN single point (10 atoms, 100 k-points, spin-polarised, light settings): 14 s on 4 vCPUs (Intel Xeon).", "r²SCAN single point with exchange couplings (10 atoms, 9×9×9 k-mesh, spin-polarised): 9.3 min on 8 vCPUs (Intel Xeon).", "UppASD, classical Heisenberg Monte Carlo temperature scan with the model's ground state and spin waves (2 spins and 738 couplings per cell, supercells of some thousands of spins): 5.5 min on 2 vCPUs (AMD EPYC).", "Together these used 86 vCPU-minutes."]}}